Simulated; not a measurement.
{"formula": "NaNb3Cl8", "space_group": "R-3m", "property": "band gap and magnetic moments under pressure", "method": {"name": "r²SCAN, from cells of slightly less and more volume with the shape and atoms relaxed, at 0 K", "program": "dft", "known_error": "In our tests of r²SCAN on nine mostly stiff crystals without moments, the gap's dE/d ln V was on average 1.0 eV from the measured one and its dE/dP 7 meV per GPa, though a soft crystal's error per GPa can be many times that, and those tests say nothing of a magnet's slopes."}, "notes": ["The remaining notes are on the crystal's structure and ground state.", "r²SCAN can choose the wrong magnetic order, or give one to a crystal that really has none."], "caution": "Some of these results are doubtful; see the notes after them.", "structure": {"cell": {"a": 6.811, "c": 42.197}, "sites": [["Na", "3a", 0, 0, 0], ["Na", "3b", 0, 0, 0.5], ["Nb", "18h", 0.1347, 0.8653, 0.0882], ["Cl", "6c", 0, 0, 0.1324], ["Cl", "6c", 0, 0, 0.3903], ["Cl", "18h", 0.1648, 0.8352, 0.2122], ["Cl", "18h", 0.1646, 0.8354, 0.9524]], "relaxed_in": "r²SCAN", "starting_structure": "a calculated one from the Materials Cloud three-dimensional crystals database, as copied in the data set Massive Atomic Diversity"}, "values": {"gap_slope_with_pressure_meV_per_GPa": -10.5, "gap_slope_with_log_volume_eV": 0.22, "least_direct_gap_slope_with_log_volume_eV": 0.22, "log_moment_slope_with_log_volume": 0.81, "hydrostatic_bulk_modulus_GPa": 21.0}, "ground_state": {"method": "r²SCAN", "program": "dft", "energy_above_hull_meV_per_atom": 35, "band_gap_eV": 1.1, "magnetic_order": "antiferromagnetic"}, "notes_on_the_results": {"notes": ["With 2% less and more volume (steps of 0.02 in ln V), and the shape and atoms relaxed, in the same magnetic order, the pressure changes by +0.44 and −0.40 GPa, which is a bulk modulus of 21.0 GPa. Each 1% of volume changes a by 0.13% and c by 0.73%.", "The r²SCAN gap changes by −5 meV when squeezed and by +4 meV when stretched, so dE/d ln V is 0.22 eV and dE/dP is −10.5 meV per GPa.", "The gap stays direct, so the least direct gap has nearly the same slope.", "The integral of the spin density's size, which is 0.12 μB per atom, changes by −1.45% when squeezed and by +1.80% when stretched, so d ln m/d ln V is 0.81.", "A slope of under 1 eV in the volume is within the method's error, so even its sign is unsure.", "The remaining notes are on the crystal's structure and ground state.", "In its magnetic order, a distortion shifts atoms by up to 0.02 Å, which is averaged out in the structure that is given.", "Without a U, the gap in r²SCAN of a compound with moments on an open d shell can be several times too narrow."]}, "run_times": {"this_property": ["r²SCAN relaxation in a fixed cell, 7 runs (24 atoms, 72 k-points, spin-polarised): from 70 s (3 steps) to 2.9 min (6 steps) on 16 vCPUs (AMD EPYC), summing to 13 min.", "r²SCAN single point with band energies, 3 runs (24 atoms, 72 k-points, spin-polarised): from 47 s to 60 s (both of those: bands at 36 k-points) on 16 vCPUs (AMD EPYC), summing to 2.6 min.", "Together these used 4.2 vCPU-hours."]}}